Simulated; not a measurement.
{"formula": "CsNaPaS3", "space_group": "P2_1/m", "property": "relaxed structure and formation energy", "method": {"name": "r²SCAN+rVV10", "program": "dft", "known_error": "On compounds of Pa to Cm in our tests, with or without rVV10, it missed over 50 measured formation enthalpies by 0.07 to 0.08 eV per atom and 147 volumes by 2.2% on average. Its competing phases and elements may have used any of our builds. Put on one zero, their energies agreed within 0.13 meV per atom in nine of ten, but about one magnetic run in fifty ended in another state."}, "notes": ["A learned potential took the relaxation's first steps, and DFT finished it. No distortion of lower symmetry was looked for, except any that an order of spins or orbitals brings, so the crystal may be unstable against one.", "The values with spin–orbit coupling rest on a further run, with no atom moved and the spins started along c. All the others leave it out. With Pa to Cm we haven't tested the coupling's effect on the formation energy against measurement, and it can differ much between functionals and between programs.", "The hull is built from a list of measured and predicted phases of these elements, in the same method. Most of those were relaxed by a learned potential and then loosely by DFT, which in a few left the potential's cell as it was.", "In our tests the cohesive energies of Th to Cm missed by up to 1 eV per atom.", "A label such as S1 counts that element's sites, in the structure's order.", "The formation energy is relative to bcc Cs, bcc Na, tetragonal Pa and orthorhombic S₈.", "Our list of phases has no other structure of this formula, so none was compared.", "Few compounds of Pa have been made, so a missing competing phase is likelier than usual.", "A partly filled 5f shell has several states in r²SCAN, and a calculation can end in one that is up to 0.1 eV per atom above the lowest, with another gap and another ranking of the magnetic orders.", "The moments on protactinium are the spins alone, without the orbital moment, which opposes the spin and is usually as large or larger. The real moments on protactinium, and their order, may be quite different, or they may vanish.", "Protactinium has no stable isotope, so this crystal is radioactive.", "With spin–orbit coupling a gap in r²SCAN+rVV10 is usually too narrow, so it needn't be nearer the real one than the gap without.", "r²SCAN+rVV10 can choose the wrong magnetic order, or give one to a crystal that really has none."], "caution": "Some of these results are doubtful; see the notes after them.", "values": {"formation_energy_eV_per_atom": -1.675, "energy_above_hull_meV_per_atom": 70, "cohesive_energy_eV_per_atom": 4.68, "band_gap_eV": 0.56, "gap_is_direct": true, "least_direct_gap_eV": 0.56, "density_g_per_cm3": 4.31, "volume_Å3_per_atom": 31.05, "magnetic_order": "ferromagnetic", "kind_of_order_is_decided_in_this_method": false, "net_moment_μB_per_formula_unit": 1.0, "formation_energy_with_spin_orbit_eV_per_atom": -1.674, "band_gap_with_spin_orbit_eV": 0.43, "dimensions_of_bonding": 3, "is_polar": false, "nearest_neighbours_Å": {"Pa–S": 2.64, "Na–S": 2.77, "Cs–S": 3.37}, "neighbours": {"Cs": "6 S at 3.37 to 3.61 Å", "Na": "4 S (3 at 2.77 and 1 at 2.78 Å) [NaS₄, with angles of 90, 99, 101 and 163°]", "Pa": "6 S at 2.64 to 2.85 Å [PaS₆ octahedron, angles 82 to 101°]", "S1": "1 Pa at 2.64 Å, 3 Na (2 at 2.77 and 1 at 2.78 Å) and 2 Cs at 3.39 Å", "S2": "2 Pa at 2.72 Å, 1 Na at 2.77 Å and 1 Cs at 3.37 Å", "S3": "3 Pa (1 at 2.84 and 2 at 2.85 Å) and 3 Cs (1 at 3.59 and 2 at 3.61 Å)"}, "shortest_distances_of_other_pairs_Å": {"Na–Na": 3.52, "Na–Pa": 3.8}, "lowest_mixture_of_other_formulas": [{"formula": "Cs2PaS3", "space_group": "C2/m", "share_of_atoms": 0.5, "formation_energy_eV_per_atom": -1.747, "structure_is_by_analogy": true}, {"formula": "Na2PaS3", "space_group": "C2/m", "share_of_atoms": 0.5, "formation_energy_eV_per_atom": -1.742, "structure_is_by_analogy": true}], "energy_above_that_mixture_meV_per_atom": 70}, "structure": {"cell": {"a": 8.482, "b": 4.201, "c": 10.803, "beta": 104.59}, "sites": [["Cs", "2e", 0.1139, 0.25, 0.168], ["Na", "2e", 0.8283, 0.25, 0.4593], ["Pa", "2e", 0.3852, 0.25, 0.8274], ["S", "2e", 0.0864, 0.25, 0.6774], ["S", "2e", 0.5192, 0.25, 0.2961], ["S", "2e", 0.6857, 0.25, 0.0174]], "relaxed_in": "r²SCAN+rVV10", "before_relaxation": {"source": "a calculated one from the Alexandria database", "space_group": "P2_1/m", "cell": {"a": 8.673, "b": 4.187, "c": 11.317, "beta": 108.26}, "sites": [["Cs", "2e", 0.1276, 0.25, 0.1777], ["Na", "2e", 0.8402, 0.25, 0.4465], ["Pa", "2e", 0.3773, 0.25, 0.8413], ["S", "2e", 0.0769, 0.25, 0.6827], ["S", "2e", 0.5356, 0.25, 0.2774], ["S", "2e", 0.6889, 0.25, 0.0168]]}}, "notes_on_the_results": {"notes": ["Through its 4 S, Na shares edges with 2 Na and 2 Pa, and corners with 2 Na (Na–S–Na 99°) and 1 Pa. Through its 6 S, Pa shares edges with 2 Na and 4 Pa, and a corner with 1 Na. That count leaves out Cs.", "The magnetic order is undecided, since the lowest states are too close to rank with confidence.", "The band gap is direct, at a point near k = (0.5, 0.44, −0.49). Both edges of the gap belong to the majority spin. The valence bands are as high at a point near k = (0.5, 0.39, −0.18), to within 0.01 eV. r²SCAN puts the filled 5f levels of protactinium too high and the empty ones too low, so the real gap may be much wider than r²SCAN's. Here k is in the reciprocal axes of the conventional cell.", "Spin–orbit coupling changes the gap by at most a third, and on average narrows the direct gaps by under a third of the least one, so the bands are taken not to be inverted by it."]}, "run_times": {"relaxation_and_ground_state": ["The learned potential PET-MAD, first guess at the structure, which DFT may not use (12 atoms): 15 s on 4 vCPUs (AMD EPYC).", "r²SCAN+rVV10 single point, 8 runs (12 atoms): from 22 s to 91 s (both of those: 36 k-points, spin-polarised, light settings) on 4 vCPUs (Intel Xeon), summing to 5.0 min.", "r²SCAN+rVV10 single point, 16 runs (spin-polarised): from 8 s (12 atoms, 48 k-points, light settings) to 2.1 min (48 atoms, 48 k-points) on 16 vCPUs (Intel Xeon), summing to 7.7 min.", "r²SCAN+rVV10 relaxation, 2 runs (12 atoms, spin-polarised): 20 s (48 k-points, 8 steps) and 24 s (60 k-points, 2 steps) on 16 vCPUs.", "r²SCAN+rVV10 single point with band energies, 4 runs (12 atoms, spin-polarised): from 17 s (36 k-points, bands at 19 k-points) to 50 s (192 k-points, bands at 118 k-points) on 16 vCPUs (Intel Xeon), summing to 2.2 min.", "r²SCAN+rVV10+SOC single point with band energies, 2 runs (12 atoms, 36 k-points): 37 s (with a search for the band edges over many further k-points) and 45 s (bands at 19 k-points) on 16 vCPUs (Intel Xeon).", "Together these used 3.6 vCPU-hours."]}}